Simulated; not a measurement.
{"series": "On the (110) face of a rutile dioxide, a metal atom takes 3 acac", "what_changes": "the compound", "about": "These values are gathered from the members' own records, and the series may have further members that aren't given here. A pair of members is compared in the methods that have both. The methods disagree on it if two put it in opposite orders, each by more than any stated margin, and it's otherwise too close to tell if one is within that margin. Signs are counted likewise. A percentage is null where the mean size is within the margin. Agreement between methods doesn't show that they're right.", "quantities": [{"quantity": "the energy to take up the last ligand from its acid, in eV", "methods_and_checks": ["A model of a step in thermal atomic layer etching. Materials and reagents are varied systematically, so this pair needn't be a known or workable etch. Each value is the energy of its equation's right side less the left, so a large positive one is a very unfavourable step. What isn't in square brackets is a gas. Each gas is the one written molecule, though some would condense or form dimers, as those of Al and Ga do strongly. Plane-wave PAW DFT, with no zero-point terms. Learned potentials proposed the structures, r²SCAN+rVV10 converged them, and any other method is a single point on those. RPBE has no dispersion term, so can put a state that dispersion binds, as it does a large adsorbed molecule, far too high. This sort missed our check against whether acetylacetone etches oxide powders continuously, a little or not at all, which tests only an order. Over 9 cases, the energy of an atom's whole removal from one flat face in r²SCAN+rVV10 put 7 of 20 like pairs (35%) in the measured order, where the mark was 75% and chance gives 50%. So these energies alone don't tell which oxides an acid etches. No other acid was tested. Split afterwards, 4 of 6 pairs of one valence were right, but only 3 of the other 14. The likely reason is that these energies lack the entropy of the gas that is used up, and so favour a metal that takes more ligands. With two or more ligands on the atom, one search alone can miss a far lower form. "], "members": [{"member": "GeO₂", "note": "[Ge with 2 acac, 2 H] + Hacac → [Ge with 3 acac, 3 H]. With 2 acac, the Ge atom has moved 4.5 Å from its site, and is already partly removed. With 3 acac, the Ge atom has moved 4.5 Å from its site, and is already partly removed. acac is acetylacetonate. By a learned potential, the surface with 2 acac on its Ge atom and 2 H on its O atoms is metastable by about 2.0 eV. Its own record lists a doubt.", "r²SCAN+rVV10": -1.61, "HSE06-D3(BJ)": -1.44, "rev-vdW-DF2": -1.19, "RPBE": -0.05, "ωB97M-V": -1.63}, {"member": "SnO₂", "note": "[Sn with 2 acac, 2 H] + Hacac → [Sn with 3 acac, 3 H]. With 2 acac, 1 proton lies under the surface, and no way there was calculated. So that state's energy isn't that of binding on top. With 3 acac, the Sn atom has moved 6.6 Å from its site, and is already partly removed. acac is acetylacetonate. By a learned potential, the surface with 2 acac on its Sn atom and 2 H on its O atoms is metastable by about 2.6 eV. Its own record lists a doubt.", "r²SCAN+rVV10": -1.0, "HSE06-D3(BJ)": -1.02, "rev-vdW-DF2": -0.7, "RPBE": 0.22}, {"member": "TiO₂", "note": "[Ti with 2 acac, 2 H] + Hacac → [Ti with 3 acac, 3 H]. With 2 acac, the Ti atom has moved 5.3 Å from its site, and is already partly removed. With 3 acac, the Ti atom has moved 5.5 Å from its site, and is already partly removed. acac is acetylacetonate. By a learned potential, the surface with 2 acac on its Ti atom and 2 H on its O atoms is metastable by about 1.3 eV. Its own record lists a doubt.", "r²SCAN+rVV10": -0.93, "HSE06-D3(BJ)": -0.94, "rev-vdW-DF2": -0.69, "RPBE": 0.66, "ωB97M-V": -1.14}], "agreement": {"margin": 0.03, "all methods but RPBE": {"on_each_member's_sign": {"agree": 3, "disagree": 0}, "on_each_pair's_order": {"agree": 2, "disagree": 0, "too_close_to_tell": 1}}, "all methods": {"on_each_member's_sign": {"agree": 1, "disagree": 2}, "on_each_pair's_order": {"agree": 2, "disagree": 0, "too_close_to_tell": 1}}, "HSE06-D3(BJ) against r²SCAN+rVV10": {"on_each_member's_sign": {"agree": 3, "disagree": 0}, "on_each_pair's_order": {"agree": 3, "disagree": 0}, "mean_difference": 0.0467, "mean_absolute_difference_as_percent_of_the_mean_size": 5.6, "mean_absolute_difference_in_changes_between_members_as_percent_of_their_mean_size": 27.9}, "rev-vdW-DF2 against r²SCAN+rVV10": {"on_each_member's_sign": {"agree": 3, "disagree": 0}, "on_each_pair's_order": {"agree": 2, "disagree": 0, "too_close_to_tell": 1}, "mean_difference": 0.32, "mean_absolute_difference_as_percent_of_the_mean_size": 27.1, "mean_absolute_difference_in_changes_between_members_as_percent_of_their_mean_size": 26.5}, "ωB97M-V against r²SCAN+rVV10": {"on_each_member's_sign": {"agree": 2, "disagree": 0}, "on_each_pair's_order": {"agree": 1, "disagree": 0}, "mean_difference": -0.115, "mean_absolute_difference_as_percent_of_the_mean_size": 9.1, "mean_absolute_difference_in_changes_between_members_as_percent_of_their_mean_size": 27.9}, "RPBE against r²SCAN+rVV10": {"on_each_member's_sign": {"agree": 1, "disagree": 2}, "on_each_pair's_order": {"agree": 3, "disagree": 0}, "mean_difference": 1.46, "mean_absolute_difference_as_percent_of_the_mean_size": 123.4, "mean_absolute_difference_in_changes_between_members_as_percent_of_their_mean_size": 54.4}}}]}